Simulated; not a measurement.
{"formula": "CsNaS", "space_group": "P4/nmm", "property": "electronic permittivity and Born charges", "method": {"name": "HSE06 perturbation theory, with the ions held, on the structure from r²SCAN+rVV10", "program": "dft", "known_error": "In our tests of HSE06 on 19 crystals without moments, the electronic permittivity was typically 2% from the measured one, and at worst 35% too low."}, "notes": ["The indices and the reflectance, at normal incidence, hold well below the gap and above the vibrations, and the polarisability is by Clausius and Mossotti's relation. A single permittivity is a mean over directions, and the single index and the reflectance follow from the mean electronic permittivity. The principal indices are listed lowest first, and the birefringence is their spread.", "Tensors have x along a and y in the plane of a and b, and a Born tensor is that of the atom at its site's listed position, with a row for each direction of the field.", "The structure's stability wasn't tested in HSE06.", "The remaining notes are on the crystal's structure and ground state.", "The gap in r²SCAN+rVV10 is typically 20 to 30% too narrow, by our tests."], "caution": "The crystal's structure or ground state is in some doubt; see the notes after the results.", "values": {"electronic_permittivity": 3.55, "refractive_index": 1.88, "principal_refractive_indices": [1.882, 1.882, 1.889], "birefringence": 0.007, "reflectance_below_the_gap": 0.094, "electronic_polarisability_Å3_per_formula_unit": 9.71, "electronic_permittivity_tensor": [[3.54, 0, 0], [0, 3.54, 0], [0, 0, 3.57]], "born_charges_e": [{"site": "Cs", "mean": 1.22, "tensor": [[1.22, 0, 0], [0, 1.22, 0], [0, 0, 1.23]]}, {"site": "Na", "mean": 0.98, "tensor": [[1.0, 0, 0], [0, 1.0, 0], [0, 0, 0.92]]}, {"site": "S", "mean": -2.2, "tensor": [[-2.22, 0, 0], [0, -2.22, 0], [0, 0, -2.15]]}]}, "structure": {"origin_choice": 2, "cell": {"a": 4.763, "c": 7.806}, "sites": [["Cs", "2c", 0.25, 0.25, 0.3523], ["Na", "2a", 0.75, 0.25, 0], ["S", "2c", 0.25, 0.25, 0.8078]], "relaxed_in": "r²SCAN+rVV10", "starting_structure": "a measured one from the Crystallography Open Database"}, "ground_state": {"method": "r²SCAN+rVV10", "program": "dft", "energy_above_hull_meV_per_atom": 0, "magnetic_order": "none"}, "notes_on_the_results": {"notes": ["The remaining notes are on the crystal's structure and ground state.", "Learned potentials relaxed some other structures of this formula and put them higher, and DFT didn't calculate them, so one may still be lower."]}, "run_times": {"this_property": ["HSE06 single point (6 atoms, 18 k-points): 9 s on 16 vCPUs (Intel Xeon).", "HSE06 DFPT permittivity and Born charges with their ground state (6 atoms, 18 k-points, 144-point k-mesh for the field's response in a reduced basis, 256-point k-mesh for the sum of the electric susceptibility, 18-point k-mesh for the exact exchange in that response): 8.6 min on 16 vCPUs (Intel Xeon).", "Together these used 2.3 vCPU-hours."]}}